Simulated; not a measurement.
{"formula": "MgMn6P4", "space_group": "P-6m2", "property": "altermagnetism and spin splitting", "method": {"name": "r²SCAN", "program": "dft", "known_error": "Its classing of a given order agreed with a second analysis for all 137 antiferromagnets in our tests, so it is as sure as the calculated order and structure."}, "notes": ["The remaining notes are on the crystal's structure and ground state.", "A non-collinear magnetic order, of which none was calculated, may be lower.", "r²SCAN can give a metal moments that are too large, or that the real one lacks, and can choose the wrong order."], "caution": "The crystal's structure or ground state is in some doubt; see the notes after the results.", "structure": {"cell": {"a": 6.961, "c": 3.364}, "sites": [["Mg", "1a", 0, 0, 0], ["Mn", "3j", 0.5335, 0.4665, 0], ["Mn", "3k", 0.2015, 0.7985, 0.5], ["P", "1c", "1/3", "2/3", 0], ["P", "3k", 0.8206, 0.1794, 0.5]], "relaxed_in": "r²SCAN", "starting_structure": "a calculated one, made by putting other elements into a structure from the Materials Project or the Crystallography Open Database and relaxing it with the learned potential PET-OMat"}, "values": {"is_altermagnet": false, "largest_spin_moment_within_a_sphere_μB": 2.78}, "ground_state": {"method": "r²SCAN", "program": "dft", "energy_above_hull_meV_per_atom": 25, "magnetic_order": "antiferromagnetic"}, "notes_on_the_results": {"notes": ["In the calculated order, spins are parallel out to 2.75 Å, and opposed in 2/3 of the Mn1–Mn1 pairs at 2.78 Å and in none at 3.36 Å. An element's sites are numbered as they come in the structure. The real crystal's pattern can be another.", "It isn't an altermagnet, since a translation takes one spin's atoms to the other's, which makes the two spins' bands the same at every k-point. None of the orders that were searched is one.", "The remaining notes are on the crystal's structure and ground state.", "In its magnetic order, a distortion shifts atoms by up to 0.03 Å, which is averaged out in the structure that is given."]}}